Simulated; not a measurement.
{"formula": "C20H20AgF6N4P", "space_group": "I-4", "property": "band gap under pressure", "method": {"name": "r²SCAN+rVV10, from cells of slightly less and more volume with the shape and atoms relaxed, at 0 K", "program": "dft", "known_error": "In our tests of r²SCAN on nine mostly stiff crystals without moments, the gap's dE/d ln V was on average 1.0 eV from the measured one and its dE/dP 7 meV per GPa, though a soft crystal's error per GPa can be many times that."}, "notes": ["Its molecules, chains or layers are only weakly bound to one another, so the modulus, and any slope per GPa, is rough.", "The remaining notes are on the crystal's structure and ground state.", "r²SCAN+rVV10 puts Cu's and Ag's filled d levels too high, so such a compound's gap is typically 0.6 to 1.1 eV too narrow, and can close."], "caution": "Some of these results are doubtful; see the notes after them.", "structure": {"cell": {"a": 13.404, "c": 5.838}, "sites": [["Ag", "2a", 0, 0, 0], ["C", "8g", 0.0657, 0.2174, 0.8347], ["C", "8g", 0.0962, 0.2912, 0.6838], ["C", "8g", 0.0957, 0.8533, 0.3711], ["C", "8g", 0.1543, 0.2642, 0.4961], ["C", "8g", 0.1647, 0.8194, 0.5303], ["P", "2c", 0, 0.5, 0.25], ["N", "8g", 0.0893, 0.1208, 0.8076], ["H", "8g", 0.0199, 0.2358, 0.9822], ["H", "8g", 0.0175, 0.8343, 0.3866], ["H", "8g", 0.0738, 0.3678, 0.7121], ["H", "8g", 0.1399, 0.7741, 0.6726], ["H", "8g", 0.1774, 0.3199, 0.3724], ["F", "4f", 0, 0.5, 0.5261], ["F", "8g", 0.0211, 0.6191, 0.2495]], "relaxed_in": "r²SCAN+rVV10", "starting_structure": "a measured one from the Crystallography Open Database"}, "values": {"gap_slope_with_pressure_meV_per_GPa": -210, "gap_slope_with_log_volume_eV": 2.34, "least_direct_gap_slope_with_log_volume_eV": 2.35, "hydrostatic_bulk_modulus_GPa": 11.2}, "ground_state": {"method": "r²SCAN+rVV10", "program": "dft", "energy_above_hull_meV_per_atom": 207, "band_gap_eV": 2.82, "magnetic_order": "none"}, "notes_on_the_results": {"notes": ["With 2% less and more volume (steps of 0.02 in ln V), and the shape and atoms relaxed, the pressure changes by +0.24 and −0.20 GPa, which is a bulk modulus of 11.2 GPa. Each 1% of volume changes a by 0.21% and c by 0.57%.", "The r²SCAN+rVV10 gap changes by −47 meV when squeezed and by +47 meV when stretched, so dE/d ln V is 2.34 eV and dE/dP is −209.7 meV per GPa.", "The gap stays direct, so the least direct gap has nearly the same slope.", "Its elastic constants didn't settle whether the structure is mechanically stable, and these results are for it with its symmetry kept.", "The remaining notes are on the crystal's structure and ground state.", "Its volume ends 6% smaller than in the measured structure from which it began. The calculation leaves out thermal and zero-point expansion."]}, "run_times": {"this_property": ["r²SCAN+rVV10 relaxation in a fixed cell, 5 runs (52 atoms, 81 k-points): from 28 s (1 step) to 86 s (8 steps) on 16 vCPUs (Intel Xeon), summing to 4.2 min.", "r²SCAN+rVV10 single point with band energies, 3 runs (52 atoms, 24 k-points): from 18 s to 36 s (both of those: bands at 34 k-points) on 16 vCPUs (Intel Xeon), summing to 75 s.", "Together these used 86 vCPU-minutes."]}}